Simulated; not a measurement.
{"formula": "CsRbLiI3", "space_group": "Cmcm", "property": "effective masses", "method": {"name": "r²SCAN+rVV10 without spin–orbit coupling or phonons, as the bare bands' conductivity masses, averaged over each edge's carriers at 300 K", "program": "The DFT code and BoltzTraP2 26.3.1", "known_error": "In our tests against HSE06 with spin–orbit coupling, r²SCAN's mean masses were 8% off for the electrons of 12 semiconductors and 13% off for the holes of nine, which were mostly too light."}, "notes": ["A carrier's mass is the harmonic mean over directions.", "The distance to the next band is the least at one k-point, among the states within 0.1 eV of the edge.", "Spin–orbit coupling on its heavy atoms can change the masses markedly.", "Values are capped at 50 mₑ. A heavier mass is only rough, and the interpolation's noise can make it far too light.", "Coordinates of k are in the reciprocal axes of the conventional cell.", "The remaining notes are on the crystal's structure and ground state.", "The gap of a halide in r²SCAN+rVV10 is typically 25 to 35% too narrow, by our tests.", "With spin–orbit coupling a gap in r²SCAN+rVV10 is usually too narrow, so it needn't be nearer the real one than the gap without."], "caution": "Some of these results are doubtful; see the notes after them.", "values": {"electron_mass_mₑ": 0.35, "electron_masses_by_direction_mₑ": {"along b": 0.34, "along a": 0.35, "along c": 0.35}, "electron_density_of_states_mass_mₑ": 0.34, "effective_density_of_conduction_states_at_300_K_per_cm3": 4.9e+18, "conduction_bottom_at": "Γ", "distance_to_the_next_conduction_band_eV": 0.23, "hole_mass_mₑ": 1.2, "hole_masses_by_direction_mₑ": {"along c": 0.39, "along a": 20, "along b": "over 50"}, "hole_density_of_states_mass_mₑ": 4.1, "effective_density_of_valence_states_at_300_K_per_cm3": 2.1e+20, "valence_top_at": "zone-boundary point k = (0.5, 0.5, 0)", "distance_to_the_next_valence_band_eV": 0.0}, "structure": {"cell": {"a": 4.593, "b": 25.768, "c": 8.443}, "sites": [["Cs", "4c", 0, 0.1739, 0.25], ["Rb", "4c", 0, 0.9951, 0.25], ["Li", "4c", 0, 0.3522, 0.25], ["I", "4c", 0, 0.7921, 0.25], ["I", "8f", 0, 0.4176, 0.5056]], "relaxed_in": "r²SCAN+rVV10", "starting_structure": "a calculated one, made by putting other elements into a structure from the Materials Project or the Crystallography Open Database and relaxing it with the learned potential PET-OMat"}, "ground_state": {"method": "r²SCAN+rVV10", "program": "dft", "energy_above_hull_meV_per_atom": 6, "magnetic_order": "none"}, "notes_on_the_results": {"notes": ["Holes, whose edge lies at the zone-boundary point k = (0.5, 0.5, 0): 0.39 mₑ along c, 19.8 along a and 130 along b, with a harmonic mean of 1.15. Their density-of-states mass, with all bands and valleys, is 4.10 mₑ. At the edge's own wavevector, the next band lies 0.12 eV lower. Among the states within 0.1 eV of the edge, that vertical distance falls to zero.", "With spin–orbit coupling the valence top is at Γ, so the holes' masses may differ from these."]}, "run_times": {"this_property": ["r²SCAN+rVV10 single point with band energies, 5 runs (12 atoms, 20 k-points): from 14 s (bands at 30 k-points) to 44 s (bands at 320 k-points) on 16 vCPUs (Intel Xeon), summing to 2.2 min.", "r²SCAN+rVV10 single point with band energies, 2 runs (12 atoms, 20 k-points): 7 s (bands at 1 k-point) and 27 s (bands at 19 k-points) on 4 vCPUs.", "BoltzTraP2, band interpolation and Boltzmann transport (12 atoms, 10 bands, 429 irreducible k-points): 20 s on 4 vCPUs (AMD EPYC).", "Together these used 38 vCPU-minutes."]}}